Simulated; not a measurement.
{"formula": "LuB2", "space_group": "P6/mmm", "property": "relaxed structure and ground state", "method": {"name": "LDA", "program": "dft", "in_general": "The crystal is relaxed with density functional theory in a plane-wave PAW code, using LDA, the local density approximation, with spin. DFT starts from a learned potential's guess (PET-MAD or PET-OMat) where that lies near the starting structure, and from the starting structure too where the guess goes far. A few collinear magnetic orders are tried wherever a moment survives, and the relaxation keeps the starting symmetry unless such an order lowers it. All this is at 0 K, for perfectly ordered crystals, without zero-point energy, spin–orbit coupling, a Hubbard U or long-range dispersion forces.", "caveats": ["Its PAW files were made for PBE, and in tests two programs' LDA formation energies typically differed by 0.01 eV per atom, and by 0.02 in oxides."]}, "structure": {"cell": {"a": 3.181, "c": 3.621}, "sites": [["Lu", "1a", 0, 0, 0], ["B", "2d", "1/3", "2/3", 0.5]], "relaxed_in": "LDA", "starting_structure": "a measured one from the Crystallography Open Database", "before_relaxation": {"space_group": "P6/mmm", "cell": {"a": 3.244, "c": 3.706}, "sites": [["Lu", "1a", 0, 0, 0], ["B", "2d", "1/3", "2/3", 0.5]]}}, "values": {"volume_Å3_per_atom": 10.58, "density_g_per_cm3": 10.29, "formation_energy_eV_per_atom": -0.773, "band_gap_eV": 0.0, "magnetic_order": "none"}, "measured": ["Measured at an unlisted temperature: a = 3.244 Å and c = 3.706 Å (High Temperatures-High Pressures 22, 453, 1990; COD 1510749). The relaxed volume is 6.0% smaller."], "notes_on_the_results": {"notes": ["Relaxed LuB₂: space group P6/mmm, 3 atoms in the primitive cell, 10.58 Å³ per atom, 10.29 g/cm³", "Neighbours: Lu has 12 B at 2.58 Å and 8 Lu (6 at 3.18 and 2 at 3.62 Å). B has 3 B at 1.84 Å and 6 Lu at 2.58 Å.", "Formation energy: −0.773 eV per atom, from hcp Lu (space group P6_3/mmc) and α-rhombohedral B (space group R-3m).", "Magnetism: no moments. No lower state came from starting with parallel spins.", "Band gap (LDA): none, so it is a metal. The density of states at the Fermi level, averaged over about 0.1 eV, is 0.30 per eV per atom."]}, "run_times": {"this_calculation": ["LDA single point, 4 runs (3 atoms): from 3 s (7×7×7 k-mesh, spin-polarised) to 4 s (1,210 k-points, spin-polarised, light settings) on 4 vCPUs (AMD EPYC), summing to 13 s.", "LDA relaxation, 2 runs (3 atoms, 5 steps): 4 s (1,440 k-points) and 8 s (7,938 k-points) on 4 vCPUs (AMD EPYC).", "LDA single point with band energies (3 atoms, 1,584 k-points, bands at 492 k-points): 6 s on 4 vCPUs (AMD EPYC).", "Together these used 2.1 vCPU-minutes."]}}